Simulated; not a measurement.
{"material": "monolayer phosphorene on Pb(111)", "family": "contacts to monolayer semiconductors", "design": {"channel": "phosphorene", "contact": "Pb", "face": null}, "system": "monolayer phosphorene on Pb(111)", "channel": "phosphorene", "contact": "Pb", "contact_structure": "fcc", "contact_face": "(111)", "method": "One unstrained sheet on a slab of the contact, relaxed in r²SCAN+rVV10 by our DFT code, with 0.1 eV of Gaussian smearing, from a structure that the learned potential PET-MAD had chosen and relaxed. The free sheet's HSE06 band edges, with spin–orbit shifts from r²SCAN in VASP, are placed by the electrostatic potential at the sheet's innermost atoms. The values are the cells' weighted mean.", "check_against_measurements": {"summary": "Against published spectra of 18 monolayers on clean conductors (such as those of Bruix et al.), hole barriers were 0.20 eV off (root mean square, and 0.64 at worst), and the change from one channel to another 0.13 eV off, while three monolayer transistors' electron barriers (Xing et al. and Liu et al.) were 0.16 to 0.63 eV under the calculated ones. The change from one contact to another is much less sure: in those spectra it was 0.23 eV off, no better than predicting no change (0.20), and in devices, mostly of thicker flakes that were calculated as one sheet, it was 0.34 eV off against 0.42, a gain that rests on one laboratory's series, with only 5 of 14 large calculated changes measured at half their size or more. One more measured contact gave no result, as its relaxation didn't settle. A later comparison, with one spectrum each of MoSSe, WSSe, PtTe₂, phosphorene, arsenene and PbI₂ (such as that of Sakano et al.), was worse: their hole barriers were 0.38 eV off (0.73 for phosphorene), and a change of channel 0.41 eV, against 0.73 for predicting none. Beyond those, only the dichalcogenides of Mo and W, PtSe₂, InSe and GaSe were compared. The other properties, the metallic compounds and most of the other contacts weren't.", "properties": {"electron barrier": {"bar": "missed, with an error of 0.23 eV in a change of contact in spectra, against 0.20 for predicting no change, though it met the bar in devices and, over all the spectra, for a change of channel", "least_change_taken_as_resolved": "0.45 eV"}, "hole barrier": {"bar": "missed, with an error of 0.23 eV in a change of contact in spectra, against 0.20 for predicting no change, though it met the bar in devices and, over all the spectra, for a change of channel", "least_change_taken_as_resolved": "0.45 eV"}}, "failed": {"a barrier's change between two contacts, against spectra": "an error in a change of 0.23 eV, against a bar of 0.40 and 0.20 for predicting no change, though it beat that against devices"}}, "limits": "This is an ideal, clean and static contact to an undoped sheet, unlike a metal that is evaporated straight onto one. The free sheet's edges are moved rigidly, which leaves out the contact's screening of the gap and the mixing of their states. Barriers read from transistors can be far lower. Only pure Fe, Co and Ni have spin, and no charge density wave is looked for, though a contact's free top layer can relax into one. The sheet can shift one thin slab's work function by up to about 0.3 eV.", "definitions": "The electron barrier is the sheet's conduction edge less the Fermi level, and the hole barrier the Fermi level less its valence edge. The spacing is between the two facing planes of atoms. The work of separation parts the two without letting either relax.", "free_sheet": {"structure": "black phosphorus", "lattice_A": [3.287, 4.587], "ionisation_energy_eV": 5.432, "electron_affinity_eV": 3.915}, "values": {"electron_barrier_eV": 0.358, "hole_barrier_eV": 1.159, "work_function_of_slab_underside_eV": 3.878, "vacuum_level_change_on_adding_sheet_eV": 0.515, "rigid_work_of_separation_J_per_m2": 0.488, "spacing_between_outer_planes_A": 3.249}, "cells": [{"contact_thickness": "4 planes", "contact_strains": [0.0237, -0.0103], "area_A2": 150.74, "weight": 0.5, "values": {"electron_barrier_eV": 0.363, "hole_barrier_eV": 1.154, "work_function_of_slab_underside_eV": 3.997, "vacuum_level_change_on_adding_sheet_eV": 0.387, "rigid_work_of_separation_J_per_m2": 0.45, "spacing_between_outer_planes_A": 3.286}, "largest_force_eV_per_A": 0.013, "structure_from_learned_potential": {"cell_A": [[0.0, 9.173, 0.0], [-16.433, 0.0, 0.0], [0.0, 0.0, 27.832]], "symbols": ["P", "P", "P", "P", "P", "P", "P", "P", "P", "P", "P", "P", "P", "P", "P", "P", "P", "P", "P", "P", "P", "P", "P", "P", "P", "P", "P", "P", "P", "P", "P", "P", "P", "P", "P", "P", "P", "P", "P", "P", "Pb", "Pb", "Pb", "Pb", "Pb", "Pb", "Pb", "Pb", "Pb", "Pb", "Pb", "Pb", "Pb", "Pb", "Pb", "Pb", "Pb", "Pb", "Pb", "Pb", "Pb", "Pb", "Pb", "Pb", "Pb", "Pb", "Pb", "Pb", "Pb", "Pb", "Pb", "Pb", "Pb", "Pb", "Pb", "Pb", "Pb", "Pb", "Pb", "Pb", "Pb", "Pb", "Pb", "Pb", "Pb", "Pb", "Pb", "Pb", "Pb", "Pb", "Pb", "Pb", "Pb", "Pb", "Pb", "Pb"], "positions_A": [[-29.272, 9.579, 20.814], [-27.632, 11.032, 20.796], [-27.617, 11.861, 18.685], [-29.266, 13.339, 18.693], [-29.272, 14.146, 20.807], [-27.628, 15.602, 20.829], [-27.619, 16.423, 18.73], [-29.263, 17.905, 18.701], [-25.989, 9.582, 20.828], [-24.341, 11.031, 20.814], [-24.33, 11.857, 18.711], [-25.968, 13.343, 18.707], [-25.981, 14.147, 20.824], [-24.341, 15.61, 20.832], [-24.344, 16.431, 18.728], [-25.986, 17.909, 18.724], [-22.703, 9.565, 20.83], [-21.052, 11.013, 20.832], [-21.053, 11.849, 18.733], [-22.687, 13.335, 18.722], [-22.692, 14.158, 20.828], [-21.052, 15.62, 20.804], [-21.078, 16.433, 18.688], [-22.715, 17.92, 18.724], [-19.412, 9.551, 20.804], [-17.766, 11.0, 20.818], [-17.772, 11.85, 18.714], [-19.416, 13.328, 18.732], [-19.407, 14.167, 20.828], [-17.766, 15.624, 20.786], [-17.786, 16.427, 18.667], [-19.43, 17.916, 18.686], [-16.121, 9.556, 20.8], [-14.488, 11.016, 20.802], [-14.485, 11.857, 18.689], [-16.134, 13.335, 18.706], [-16.126, 14.163, 20.808], [-14.477, 15.61, 20.794], [-14.475, 16.418, 18.685], [-16.124, 17.9, 18.679], [-2.221, 6.568, 15.554], [-1.162, 3.265, 15.491], [0.053, 0.036, 15.589], [-5.771, 7.209, 15.502], [-4.677, 3.96, 15.486], [-3.476, 0.634, 15.614], [-9.327, 7.927, 15.487], [-8.224, 4.637, 15.495], [-7.026, 1.355, 15.597], [-12.856, 8.617, 15.525], [-11.749, 5.3, 15.555], [-10.57, 2.05, 15.575], [-15.193, 5.94, 15.583], [-14.088, 2.637, 15.53], [-0.391, 7.207, 12.754], [-15.651, 3.931, 12.754], [-14.477, 0.655, 12.754], [-3.913, 7.863, 12.754], [-2.739, 4.586, 12.754], [-1.565, 1.31, 12.754], [-7.434, 8.518, 12.754], [-6.26, 5.242, 12.754], [-5.086, 1.966, 12.754], [-10.956, 0.0, 12.754], [-9.782, 5.897, 12.754], [-8.608, 2.621, 12.754], [-13.303, 6.552, 12.754], [-12.129, 3.276, 12.754], [-14.868, 7.863, 9.73], [-13.694, 4.586, 9.73], [-12.52, 1.31, 9.73], [-1.956, 8.518, 9.73], [-0.782, 5.242, 9.73], [-16.042, 1.966, 9.73], [-5.478, 0.0, 9.73], [-4.304, 5.897, 9.73], [-3.13, 2.621, 9.73], [-8.999, 0.655, 9.73], [-7.825, 6.552, 9.73], [-6.652, 3.276, 9.73], [-11.347, 7.207, 9.73], [-10.173, 3.931, 9.73], [-12.912, 8.518, 7.0], [-11.738, 5.242, 7.0], [-10.564, 1.966, 7.0], [0.0, 0.0, 7.0], [-15.259, 5.897, 7.0], [-14.086, 2.621, 7.0], [-3.521, 0.655, 7.0], [-2.348, 6.552, 7.0], [-1.174, 3.276, 7.0], [-7.043, 1.31, 7.0], [-5.869, 7.207, 7.0], [-4.695, 3.931, 7.0], [-9.39, 7.863, 7.0], [-8.217, 4.586, 7.0]]}, "structure_after_dft": {"cell_A": [[0.0, 9.173, 0.0], [-16.433, 0.0, 0.0], [0.0, 0.0, 27.832]], "symbols": ["P", "P", "P", "P", "P", "P", "P", "P", "P", "P", "P", "P", "P", "P", "P", "P", "P", "P", "P", "P", "P", "P", "P", "P", "P", "P", "P", "P", "P", "P", "P", "P", "P", "P", "P", "P", "P", "P", "P", "P", "Pb", "Pb", "Pb", "Pb", "Pb", "Pb", "Pb", "Pb", "Pb", "Pb", "Pb", "Pb", "Pb", "Pb", "Pb", "Pb", "Pb", "Pb", "Pb", "Pb", "Pb", "Pb", "Pb", "Pb", "Pb", "Pb", "Pb", "Pb", "Pb", "Pb", "Pb", "Pb", "Pb", "Pb", "Pb", "Pb", "Pb", "Pb", "Pb", "Pb", "Pb", "Pb", "Pb", "Pb", "Pb", "Pb", "Pb", "Pb", "Pb", "Pb", "Pb", "Pb", "Pb", "Pb", "Pb", "Pb"], "positions_A": [[-29.266, 9.567, 20.852], [-27.625, 11.035, 20.85], [-27.617, 11.857, 18.734], [-29.259, 13.345, 18.736], [-29.268, 14.15, 20.854], [-27.623, 15.621, 20.863], [-27.615, 16.423, 18.747], [-29.26, 17.912, 18.73], [-25.979, 9.57, 20.865], [-24.336, 11.04, 20.854], [-24.334, 11.851, 18.738], [-25.972, 13.345, 18.742], [-25.978, 14.15, 20.862], [-24.333, 15.619, 20.865], [-24.334, 16.434, 18.752], [-25.979, 17.919, 18.749], [-22.69, 9.57, 20.861], [-21.045, 11.04, 20.854], [-21.049, 11.846, 18.733], [-22.691, 13.339, 18.732], [-22.689, 14.149, 20.85], [-21.046, 15.619, 20.846], [-21.055, 16.444, 18.733], [-22.699, 17.93, 18.75], [-19.402, 9.567, 20.85], [-17.758, 11.035, 20.851], [-17.76, 11.851, 18.726], [-19.408, 13.338, 18.722], [-19.403, 14.15, 20.838], [-17.761, 15.62, 20.835], [-17.768, 16.438, 18.72], [-19.41, 17.93, 18.734], [-16.117, 9.565, 20.842], [-14.475, 11.031, 20.848], [-14.469, 11.857, 18.727], [-16.118, 13.341, 18.723], [-16.119, 14.15, 20.839], [-14.477, 15.622, 20.844], [-14.473, 16.425, 18.726], [-16.116, 17.918, 18.722], [-2.275, 6.561, 15.445], [-1.172, 3.244, 15.436], [0.03, 0.014, 15.482], [-5.803, 7.199, 15.419], [-4.683, 3.971, 15.422], [-3.482, 0.634, 15.462], [-9.369, 7.946, 15.419], [-8.232, 4.636, 15.425], [-7.041, 1.379, 15.46], [-12.89, 8.627, 15.466], [-11.751, 5.266, 15.441], [-10.59, 2.034, 15.471], [-15.217, 5.942, 15.452], [-14.112, 2.598, 15.467], [-0.391, 7.207, 12.686], [-15.651, 3.931, 12.686], [-14.477, 0.655, 12.686], [-3.913, 7.863, 12.686], [-2.739, 4.586, 12.686], [-1.565, 1.31, 12.686], [-7.434, 8.518, 12.686], [-6.26, 5.242, 12.686], [-5.086, 1.966, 12.686], [-10.956, 0.0, 12.686], [-9.782, 5.897, 12.686], [-8.608, 2.621, 12.686], [-13.303, 6.552, 12.686], [-12.129, 3.276, 12.686], [-14.868, 7.863, 9.755], [-13.694, 4.586, 9.755], [-12.52, 1.31, 9.755], [-1.956, 8.518, 9.755], [-0.782, 5.242, 9.755], [-16.042, 1.966, 9.755], [-5.478, 0.0, 9.755], [-4.304, 5.897, 9.755], [-3.13, 2.621, 9.755], [-8.999, 0.655, 9.755], [-7.825, 6.552, 9.755], [-6.652, 3.276, 9.755], [-11.347, 7.207, 9.755], [-10.173, 3.931, 9.755], [-12.912, 8.518, 7.044], [-11.738, 5.242, 7.044], [-10.564, 1.966, 7.044], [0.0, 0.0, 7.044], [-15.259, 5.897, 7.044], [-14.086, 2.621, 7.044], [-3.521, 0.655, 7.044], [-2.348, 6.552, 7.044], [-1.174, 3.276, 7.044], [-7.043, 1.31, 7.044], [-5.869, 7.207, 7.044], [-4.695, 3.931, 7.044], [-9.39, 7.863, 7.044], [-8.217, 4.586, 7.044]]}}, {"contact_thickness": "5 planes", "contact_strains": [0.0237, -0.0103], "area_A2": 150.74, "weight": 0.5, "values": {"electron_barrier_eV": 0.354, "hole_barrier_eV": 1.164, "work_function_of_slab_underside_eV": 3.759, "vacuum_level_change_on_adding_sheet_eV": 0.642, "rigid_work_of_separation_J_per_m2": 0.525, "spacing_between_outer_planes_A": 3.213}, "largest_force_eV_per_A": 0.019, "structure_from_learned_potential": {"cell_A": [[0.0, 9.173, 0.0], [-16.433, 0.0, 0.0], [0.0, 0.0, 30.642]], "symbols": ["P", "P", "P", "P", "P", "P", "P", "P", "P", "P", "P", "P", "P", "P", "P", "P", "P", "P", "P", "P", "P", "P", "P", "P", "P", "P", "P", "P", "P", "P", "P", "P", "P", "P", "P", "P", "P", "P", "P", "P", "Pb", "Pb", "Pb", "Pb", "Pb", "Pb", "Pb", "Pb", "Pb", "Pb", "Pb", "Pb", "Pb", "Pb", "Pb", "Pb", "Pb", "Pb", "Pb", "Pb", "Pb", "Pb", "Pb", "Pb", "Pb", "Pb", "Pb", "Pb", "Pb", "Pb", "Pb", "Pb", "Pb", "Pb", "Pb", "Pb", "Pb", "Pb", "Pb", "Pb", "Pb", "Pb", "Pb", "Pb", "Pb", "Pb", "Pb", "Pb", "Pb", "Pb", "Pb", "Pb", "Pb", "Pb", "Pb", "Pb", "Pb", "Pb", "Pb", "Pb", "Pb", "Pb", "Pb", "Pb", "Pb", "Pb", "Pb", "Pb", "Pb", "Pb"], "positions_A": [[-29.262, 9.559, 23.58], [-27.624, 11.012, 23.574], [-27.598, 11.855, 21.463], [-29.248, 13.335, 21.483], [-29.262, 14.127, 23.606], [-27.616, 15.58, 23.633], [-27.6, 16.385, 21.525], [-29.247, 17.864, 21.467], [-25.981, 9.565, 23.62], [-24.332, 11.013, 23.612], [-24.311, 11.84, 21.506], [-25.944, 13.333, 21.5], [-25.966, 14.126, 23.627], [-24.329, 15.591, 23.642], [-24.329, 16.409, 21.533], [-25.975, 17.879, 21.515], [-22.69, 9.549, 23.64], [-21.037, 10.997, 23.64], [-21.04, 11.834, 21.538], [-22.671, 13.321, 21.52], [-22.677, 14.144, 23.631], [-21.041, 15.607, 23.597], [-21.076, 16.421, 21.474], [-22.711, 17.909, 21.53], [-19.396, 9.537, 23.594], [-17.749, 10.982, 23.601], [-17.76, 11.845, 21.495], [-19.409, 13.317, 21.528], [-19.395, 14.158, 23.627], [-17.754, 15.613, 23.572], [-17.784, 16.41, 21.443], [-19.427, 17.904, 21.47], [-16.105, 9.537, 23.573], [-14.474, 10.995, 23.571], [-14.47, 11.857, 21.458], [-16.124, 13.332, 21.492], [-16.117, 14.151, 23.6], [-14.466, 15.594, 23.584], [-14.468, 16.385, 21.463], [-16.114, 17.877, 21.448], [-2.161, 6.548, 18.425], [-1.185, 3.24, 18.331], [0.078, 0.035, 18.433], [-5.722, 7.195, 18.357], [-4.69, 3.944, 18.327], [-3.44, 0.587, 18.529], [-9.296, 7.968, 18.332], [-8.247, 4.663, 18.349], [-7.032, 1.386, 18.484], [-12.816, 8.665, 18.379], [-11.762, 5.334, 18.432], [-10.583, 2.089, 18.447], [-15.158, 5.967, 18.474], [-14.11, 2.654, 18.369], [-0.391, 7.207, 15.573], [-15.651, 3.931, 15.573], [-14.477, 0.655, 15.573], [-3.913, 7.863, 15.573], [-2.739, 4.586, 15.573], [-1.565, 1.31, 15.573], [-7.434, 8.518, 15.573], [-6.26, 5.242, 15.573], [-5.086, 1.966, 15.573], [-10.956, 0.0, 15.573], [-9.782, 5.897, 15.573], [-8.608, 2.621, 15.573], [-13.303, 6.552, 15.573], [-12.129, 3.276, 15.573], [-14.868, 7.863, 12.702], [-13.694, 4.586, 12.702], [-12.52, 1.31, 12.702], [-1.956, 8.518, 12.702], [-0.782, 5.242, 12.702], [-16.042, 1.966, 12.702], [-5.478, 0.0, 12.702], [-4.304, 5.897, 12.702], [-3.13, 2.621, 12.702], [-8.999, 0.655, 12.702], [-7.825, 6.552, 12.702], [-6.652, 3.276, 12.702], [-11.347, 7.207, 12.702], [-10.173, 3.931, 12.702], [-12.912, 8.518, 9.736], [-11.738, 5.242, 9.736], [-10.564, 1.966, 9.736], [0.0, 0.0, 9.736], [-15.259, 5.897, 9.736], [-14.086, 2.621, 9.736], [-3.521, 0.655, 9.736], [-2.348, 6.552, 9.736], [-1.174, 3.276, 9.736], [-7.043, 1.31, 9.736], [-5.869, 7.207, 9.736], [-4.695, 3.931, 9.736], [-9.39, 7.863, 9.736], [-8.217, 4.586, 9.736], [-10.956, 9.173, 7.0], [-9.782, 5.897, 7.0], [-8.608, 2.621, 7.0], [-14.477, 0.655, 7.0], [-13.303, 6.552, 7.0], [-12.129, 3.276, 7.0], [-1.565, 1.31, 7.0], [-0.391, 7.207, 7.0], [-15.651, 3.931, 7.0], [-5.086, 1.966, 7.0], [-3.913, 7.863, 7.0], [-2.739, 4.586, 7.0], [-7.434, 8.518, 7.0], [-6.26, 5.242, 7.0]]}, "structure_after_dft": {"cell_A": [[0.0, 9.173, 0.0], [-16.433, 0.0, 0.0], [0.0, 0.0, 30.642]], "symbols": ["P", "P", "P", "P", "P", "P", "P", "P", "P", "P", "P", "P", "P", "P", "P", "P", "P", "P", "P", "P", "P", "P", "P", "P", "P", "P", "P", "P", "P", "P", "P", "P", "P", "P", "P", "P", "P", "P", "P", "P", "Pb", "Pb", "Pb", "Pb", "Pb", "Pb", "Pb", "Pb", "Pb", "Pb", "Pb", "Pb", "Pb", "Pb", "Pb", "Pb", "Pb", "Pb", "Pb", "Pb", "Pb", "Pb", "Pb", "Pb", "Pb", "Pb", "Pb", "Pb", "Pb", "Pb", "Pb", "Pb", "Pb", "Pb", "Pb", "Pb", "Pb", "Pb", "Pb", "Pb", "Pb", "Pb", "Pb", "Pb", "Pb", "Pb", "Pb", "Pb", "Pb", "Pb", "Pb", "Pb", "Pb", "Pb", "Pb", "Pb", "Pb", "Pb", "Pb", "Pb", "Pb", "Pb", "Pb", "Pb", "Pb", "Pb", "Pb", "Pb", "Pb", "Pb"], "positions_A": [[-29.258, 9.55, 23.618], [-27.617, 11.014, 23.613], [-27.61, 11.839, 21.482], [-29.254, 13.322, 21.476], [-29.258, 14.133, 23.604], [-27.614, 15.603, 23.611], [-27.609, 16.408, 21.483], [-29.253, 17.894, 21.48], [-25.972, 9.552, 23.62], [-24.329, 11.018, 23.607], [-24.327, 11.835, 21.481], [-25.966, 13.323, 21.483], [-25.971, 14.135, 23.613], [-24.325, 15.601, 23.618], [-24.327, 16.413, 21.491], [-25.97, 17.898, 21.489], [-22.684, 9.55, 23.609], [-21.04, 11.016, 23.603], [-21.042, 11.833, 21.475], [-22.685, 13.321, 21.479], [-22.683, 14.133, 23.609], [-21.038, 15.598, 23.607], [-21.048, 16.419, 21.478], [-22.691, 17.905, 21.485], [-19.398, 9.547, 23.6], [-17.754, 11.011, 23.609], [-17.754, 11.836, 21.472], [-19.401, 13.321, 21.469], [-19.396, 14.131, 23.598], [-17.753, 15.597, 23.594], [-17.759, 16.417, 21.465], [-19.403, 17.902, 21.474], [-16.112, 9.547, 23.606], [-14.469, 11.01, 23.616], [-14.464, 11.837, 21.478], [-16.111, 13.322, 21.468], [-16.111, 14.131, 23.596], [-14.468, 15.6, 23.598], [-14.466, 16.411, 21.47], [-16.11, 17.897, 21.472], [-2.238, 6.579, 18.258], [-1.153, 3.262, 18.253], [0.064, 0.036, 18.303], [-5.78, 7.227, 18.24], [-4.671, 3.975, 18.23], [-3.454, 0.646, 18.286], [-9.338, 7.958, 18.245], [-8.207, 4.651, 18.236], [-7.015, 1.38, 18.267], [-12.863, 8.638, 18.287], [-11.712, 5.296, 18.25], [-10.566, 2.045, 18.285], [-15.182, 5.958, 18.278], [-14.085, 2.631, 18.284], [-0.391, 7.207, 15.53], [-15.651, 3.931, 15.53], [-14.477, 0.655, 15.53], [-3.913, 7.863, 15.53], [-2.739, 4.586, 15.53], [-1.565, 1.31, 15.53], [-7.434, 8.518, 15.53], [-6.26, 5.242, 15.53], [-5.086, 1.966, 15.53], [-10.956, 0.0, 15.53], [-9.782, 5.897, 15.53], [-8.608, 2.621, 15.53], [-13.303, 6.552, 15.53], [-12.129, 3.276, 15.53], [-14.868, 7.863, 12.7], [-13.694, 4.586, 12.7], [-12.52, 1.31, 12.7], [-1.956, 8.518, 12.7], [-0.782, 5.242, 12.7], [-16.042, 1.966, 12.7], [-5.478, 0.0, 12.7], [-4.304, 5.897, 12.7], [-3.13, 2.621, 12.7], [-8.999, 0.655, 12.7], [-7.825, 6.552, 12.7], [-6.652, 3.276, 12.7], [-11.347, 7.207, 12.7], [-10.173, 3.931, 12.7], [-12.912, 8.518, 9.809], [-11.738, 5.242, 9.809], [-10.564, 1.966, 9.809], [0.0, 0.0, 9.809], [-15.259, 5.897, 9.809], [-14.086, 2.621, 9.809], [-3.521, 0.655, 9.809], [-2.348, 6.552, 9.809], [-1.174, 3.276, 9.809], [-7.043, 1.31, 9.809], [-5.869, 7.207, 9.809], [-4.695, 3.931, 9.809], [-9.39, 7.863, 9.809], [-8.217, 4.586, 9.809], [-10.956, 9.173, 7.136], [-9.782, 5.897, 7.136], [-8.608, 2.621, 7.136], [-14.477, 0.655, 7.136], [-13.303, 6.552, 7.136], [-12.129, 3.276, 7.136], [-1.565, 1.31, 7.136], [-0.391, 7.207, 7.136], [-15.651, 3.931, 7.136], [-5.086, 1.966, 7.136], [-3.913, 7.863, 7.136], [-2.739, 4.586, 7.136], [-7.434, 8.518, 7.136], [-6.26, 5.242, 7.136]]}}], "notes_on_the_results": {"notes": ["in the slab's own method the sheet's conduction edge lies at +0.10 eV from the Fermi level, so with 0.1 eV of smearing electrons enter that band and hold the Fermi level there; the electron barrier uses HSE06's edge with its spin–orbit shift, which lies at +0.26 eV from that one"]}, "run_times": ["starting structure from the learned potential PET-MAD, 2 runs (96 to 110 atoms): 25 to 34 s each on 16 vCPUs (AMD EPYC, Intel Xeon).", "r²SCAN+rVV10 relaxation in our DFT code, 2 runs (96 to 110 atoms): 361 to 373 s each on 60 vCPUs (AMD EPYC).", "r²SCAN+rVV10 single point in our DFT code, 2 runs (96 to 110 atoms): 92 to 118 s each on 60 vCPUs (AMD EPYC).", "r²SCAN+rVV10 single points on the whole and its two parts in our DFT code (96 atoms): 81 s on 60 vCPUs (AMD EPYC).", "r²SCAN+rVV10 single points on the whole and its two parts in our DFT code (110 atoms): 217 s on 60 vCPUs (AMD EPYC)."]}